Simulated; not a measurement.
{"formula": "Pr3Si2S8Cl", "space_group": "C2/c", "property": "lattice thermal conductivity", "of": {"temperature_K": 300}, "method": {"name": "harmonic phonons by finite displacements in r²SCAN", "program": "Our DFT code for the forces and phonopy 4.13 for the interpolation, with our own scripts for the force constants and sums", "known_error": "In our tests of r²SCAN, 11 of 136 crystals with a measured structure had an imaginary mode, and in 7 crystals whose lowest mode was at 20i to 73i cm⁻¹, VASP's lay within 9 cm⁻¹ of it."}, "notes": ["Wavevectors q are in the reciprocal axes of the conventional cell.", "Our tests of these vibrations against measurement had no crystal with a partly filled 4f shell in the core.", "The remaining notes are on the crystal's structure and ground state.", "Pr is calculated as trivalent, with its 4f electrons held in the core, so their moment and levels are left out. Its PAW file is pslibrary's, regenerated with an added f projector that was set by agreement with VASP.", "The gap in r²SCAN is usually too narrow, but the 4f levels that are left out, above all Pr's and Tb's, can really lie inside a wide gap, and make the real one narrower still."], "caution": "Some of these results are doubtful; see the notes after them.", "structure": {"cell": {"a": 15.709, "b": 7.717, "c": 11.068, "beta": 96.81}, "sites": [["Pr", "4e", 0, 0.1164, 0.25], ["Pr", "8f", 0.1937, 0.3788, 0.6867], ["Si", "8f", 0.1604, 0.0319, 0.031], ["S", "8f", 0.0657, 0.1554, 0.5536], ["S", "8f", 0.1465, 0.249, 0.1425], ["S", "8f", 0.1482, 0.0897, 0.843], ["S", "8f", 0.2158, 0.4267, 0.4155], ["Cl", "4e", 0, 0.4945, 0.25]], "relaxed_in": "r²SCAN", "starting_structure": "a measured one from the Crystallography Open Database"}, "values": {"conductivity_W_per_m_K": null}, "ground_state": {"method": "r²SCAN", "program": "our DFT code", "energy_above_hull_meV_per_atom": 0, "magnetic_order_without_4f_moments": "none"}, "notes_on_the_results": {"notes": ["No conductivity was calculated, since the Boltzmann equation needs every phonon to be real.", "There are imaginary modes at 2 of the 6 wavevectors that were calculated. The lowest calculated mode is 22i cm⁻¹ at the zone-boundary point q = (1, 0, 0). It has 55% of its kinetic energy on Pr, 23% on S and 17% on Cl. Cl moves furthest. So the crystal would probably distort at 0 K, unless zero-point motion prevents it. Heat can make such a structure stable, which harmonic phonons can't show."]}, "run_times": {"this_property": ["Our DFT code, r²SCAN single point, 194 runs: from 13 s (28 atoms, 32 k-points) to 72 s (56 atoms, 16 k-points) on 16 vCPUs, summing to 2.0 h.", "Our DFT code, r²SCAN DFPT permittivity and Born charges with their ground state (28 atoms, 18 k-points, 144-point k-mesh for the field's response in a reduced basis): 8.7 min on 16 vCPUs (Intel Xeon).", "phonopy, phonon spectrum and thermal properties from given force constants (28 atoms): 12 s on 4 vCPUs (AMD EPYC).", "phonopy, phonon density of states from given force constants (28 atoms): 6 s on 4 vCPUs (AMD EPYC).", "Together these used 34 vCPU-hours."]}}